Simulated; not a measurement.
{"property": "core-level binding energies and their shifts (XPS)", "surface": "bare CoSi₂(111), ending in a Si–Co–Si trilayer", "species": "AlCl3 (aluminium trichloride), adsorbed whole. Its Al is bonded to 1 Co of the surface; 2 of its Cl are each bonded to 1 Si of the surface.", "structure_from": "r²SCAN+rVV10 in our DFT code relaxed it, after a search with a learned potential. It's the lowest structure found in which the adsorbate stays whole, and its reactions, which may lead lower, weren't searched for. In that functional it lies at -1.81 eV from the clean slab and the free adsorbate.", "series": ["Core levels after adsorption of the methylaluminium chlorides on bare CoSi₂(111), ending in a Si–Co–Si trilayer, changing the number of Cl", "Core levels after adsorption of compounds of Al on bare CoSi₂(111), ending in a Si–Co–Si trilayer, changing the ligands", "Core levels after adsorption of the compounds MCl3 on bare CoSi₂(111), ending in a Si–Co–Si trilayer, changing the central atom M", "Core levels after adsorption of AlCl3 on bare silicides and aluminides, changing the compound"], "slab": "The slab was cut from the bulk crystal, with 3 Si–Co–Si trilayers. The lowest is held at the bulk's places. Here its cell has 54 Si, 27 Co, Al and 3 Cl in all, on 1.10 nm², which makes 0.91 of the added species per nm².", "definition": "A binding energy is the energy that takes one electron out of that atom's core shell, with the other electrons relaxed and the nuclei held, as in the main line of an X-ray photoelectron spectrum (XPS). It counts from the Fermi level. For a shift from a gas, the clean face's work function is added. A shift is this line less the other, so that a positive one is a higher binding energy. Its initial-state part is the change in the depth of the shell's Kohn–Sham level without a hole, and its final-state part is the rest, which is negative where the hole is better screened. Satellites, multiplets and vibrations are left out.", "method": "Plane-wave PAW DFT in VASP 6.6.1, in r²SCAN, RPBE and PBEsol, all on that one structure, with a cutoff of 450 eV, real-space projectors, Gaussian smearing of 0.15 eV, a shifted 3×3 mesh, and the Coulomb kernel cut off across the vacuum. The PAW files are Si_GW, Co, Al_GW and Cl_GW. Each energy is the difference of two self-consistent total energies, with and without the hole (ΔSCF). The hole is spherical and has no spin, and the rest of the core is frozen. The runs have no spin. The electron goes to the Fermi level. Our own classical correction, for a charge and its mirror image with the calculated dipole, takes out the repulsion of the hole's periodic images. Charges are Bader's, from critic2, and count the hole's own. They're only a rough guide to a shift, since a hole makes its atom's basin swell, and the border between two atoms of one element moves easily. So a species' gain of Bader electrons overstates what the hole draws from the slab, most of all where its atom is bonded to the surface. A bond here is a distance within about 0.4 Å of the sum of two covalent radii.", "scale": "The calculation gives only differences, so each functional is made to match one measured line of each element, which no shift depends on: Al 2p3/2 at 72.7 eV from the Fermi level in aluminium (as given by Preobrajenski et al., 2021); Cl 2p3/2 at 207.39 eV in HCl gas (as given by Beach, 1985); Co 2p3/2 at 778.06 eV from the Fermi level in CoTe₂ (as given by Shelke et al., 2025); Si 2p3/2 at 107.1 eV in SiH4 gas (our estimate from the 107.3 eV that Ozaki et al., 2016 give for Si 2p, which we take for the doublet's centre).", "known_errors": "Our lab check was on faces of metals, clean and with atoms or small molecules. r²SCAN missed 19 measured shifts of the substrate's own top atoms by 0.07 eV on average, or 20% of their mean size (RPBE by 0.06 eV and PBEsol by 0.06 eV), and by 0.1 at most, and had the right sign in 15 of the 15 of 0.2 eV or more. It missed 34 binding energies by 0.20 eV on average, or 0.05% (RPBE by 0.26 eV and PBEsol by 0.27 eV), and by 0.7 at most. In a change of those from one species or surface to another it missed by 0.29 eV, or 23% of the changes' mean size. That met our own marks. It had no case like this one, with such a species on this sort of substrate, so these values' errors may be larger. The scale of Al and Co is set in a metallic crystal, and carries over to other materials less well. On such scales r²SCAN's binding energies of gases were off from measurements by -0.1 to +0.1 eV for Sn, -1.2 to -0.3 eV for Ti, -1.1 to -0.3 eV for Cr, +0.3 to +0.4 eV for Fe and +0.2 to +0.9 eV for Co (at most 0.3%), and no other element was tested. A distance between such a line and another element's has that error too, and shifts between like compounds should be surer. On the molecules by which we chose the PAW files, r²SCAN's shifts differed on average from those of all-electron PySCF, whose whole core relaxes, by 0.15 eV for Al (6%; 6 molecules; 0.09 eV in the final-state part alone), 0.09 eV for Cl (3%; 7 molecules; 0.03 eV in the final-state part alone), 0.04 eV for Co (5%; 2 molecules; 0.17 eV in the final-state part alone) and 0.18 eV for Si (7%; 6 molecules; 0.11 eV in the final-state part alone). In tests on Al, Cu or Ru, a line moved by 0.02 eV on average and 0.07 at most with the holes twice as far apart, at the same coverage (6 holes, in PBEsol); by 0.01 eV on average and 0.02 at most with a finer k-mesh (6 holes, in PBEsol); by 0.04 eV on average and 0.14 at most with a cutoff of 600 eV and exact projectors (6 holes, in r²SCAN). At the top of a tall species the holes' distance moved one by 0.11 eV. No thicker slab of a metal was tested. No shift of a surface species from a free molecule was checked against measurements, and such a one also has the error of the face's vacuum level. The lines are for this coverage, and include the field of the species in the other cells. In three PBEsol tests outside metals, a quarter of the coverage moved a line by 0.14 to 0.37 eV, or 14 to 27% of the species' change to the vacuum level. A line also depends on its structure: bonds 0.02 Å shorter moved one molecule's Hf 4f by 0.22 eV.", "substrate": {"about": "Its own lines are of a hole in a supercell of 81 atoms of the bulk crystal, at the slab's calculated lattice. The scales' crystals have lattices of their own, so even a pure metal's line can differ a little from the one that sets its scale.", "binding_energy_eV": {"Co 2p3/2": {"r²SCAN": 778.54, "RPBE": 778.61, "PBEsol": 778.59}, "Si 2p3/2": {"r²SCAN": 99.39, "RPBE": 99.5, "PBEsol": 99.58}}, "clean_face's_work_function_eV": {"r²SCAN": 5.29, "RPBE": 5.06, "PBEsol": 5.2}, "work_function_with_the_species_in_r²SCAN_eV": 5.39}, "lines": [{"line": "Al 2p3/2", "atom": "Al1", "which_is": "Al in AlCl3, bonded to 3 Cl, and to Co of the surface", "atoms_like_it_with_itself": 1, "bond_lengths_ang": {"Cl": [2.11, 2.29, 2.29], "surface Co": [2.36]}, "height_over_the_clean_face's_outermost_heavy_atom_ang": 1.8, "binding_energy_eV": {"r²SCAN": 74.14, "RPBE": 74.08, "PBEsol": 74.02}, "shifts": [{"from": "free AlCl3's Al bonded to 3 Cl", "eV": {"r²SCAN": -3.21, "RPBE": -3.25, "PBEsol": -3.19}, "initial-state_part_in_r²SCAN_eV": -0.45, "final-state_part_in_r²SCAN_eV": -2.76}], "in_r²SCAN": {"bader_charge_without_and_with_the_hole_e": [2.22, 1.64], "species'_gain_of_bader_electrons_with_the_hole": 1.28, "correction_for_the_hole's_images_already_included_eV": -0.02}}, {"line": "Cl 2p3/2", "atom": "Cl2", "which_is": "Cl in AlCl3, bonded to Al, and to Si of the surface", "atoms_like_it_with_itself": 2, "bond_lengths_ang": {"Al": [2.29], "surface Si": [2.34]}, "height_over_the_clean_face's_outermost_heavy_atom_ang": 2.3, "binding_energy_eV": {"r²SCAN": 199.03, "RPBE": 199.03, "PBEsol": 199.06}, "shifts": [{"from": "free AlCl3's Cl bonded to Al", "eV": {"r²SCAN": -2.11, "RPBE": -2.25, "PBEsol": -2.18}, "initial-state_part_in_r²SCAN_eV": 0.89, "final-state_part_in_r²SCAN_eV": -3.0}], "in_r²SCAN": {"bader_charge_without_and_with_the_hole_e": [-0.77, -0.1], "species'_gain_of_bader_electrons_with_the_hole": 0.45, "correction_for_the_hole's_images_already_included_eV": -0.03}}, {"line": "Cl 2p3/2", "atom": "Cl3", "which_is": "Cl in AlCl3, bonded to Al", "atoms_like_it_with_itself": 1, "bond_lengths_ang": {"Al": [2.11]}, "height_over_the_clean_face's_outermost_heavy_atom_ang": 3.3, "binding_energy_eV": {"r²SCAN": 198.52, "RPBE": 198.59, "PBEsol": 198.61}, "shifts": [{"from": "free AlCl3's Cl bonded to Al", "eV": {"r²SCAN": -2.62, "RPBE": -2.7, "PBEsol": -2.64}, "initial-state_part_in_r²SCAN_eV": -0.51, "final-state_part_in_r²SCAN_eV": -2.11}], "in_r²SCAN": {"bader_charge_without_and_with_the_hole_e": [-0.79, -0.03], "species'_gain_of_bader_electrons_with_the_hole": 0.5, "correction_for_the_hole's_images_already_included_eV": -0.14}}, {"line": "Co 2p3/2", "atom": "Co4", "which_is": "surface Co bonded to 7 Si, and to Al of the species", "atoms_like_it_with_itself": 1, "bond_lengths_ang": {"Si": "2.25 to 2.37", "species Al": [2.36]}, "height_over_the_clean_face's_outermost_heavy_atom_ang": -0.6, "binding_energy_eV": {"r²SCAN": 778.74, "RPBE": 778.77, "PBEsol": 778.75}, "shifts": [{"from": "the substrate's own line", "eV": {"r²SCAN": 0.2, "RPBE": 0.17, "PBEsol": 0.16}, "initial-state_part_in_r²SCAN_eV": 0.24, "final-state_part_in_r²SCAN_eV": -0.04}], "in_r²SCAN": {"bader_charge_without_and_with_the_hole_e": [-1.6, -1.26], "correction_for_the_hole's_images_already_included_eV": 0.0}}, {"line": "Si 2p3/2", "atom": "Si5", "which_is": "surface Si bonded to 3 Co and 3 Si, and to Cl of the species", "atoms_like_it_with_itself": 2, "bond_lengths_ang": {"Co": [2.25, 2.26, 2.28], "Si": [2.57, 2.58, 2.61], "species Cl": [2.34]}, "height_over_the_clean_face's_outermost_heavy_atom_ang": 0.0, "binding_energy_eV": {"r²SCAN": 99.56, "RPBE": 99.63, "PBEsol": 99.72}, "shifts": [{"from": "the substrate's own line", "eV": {"r²SCAN": 0.17, "RPBE": 0.13, "PBEsol": 0.15}, "initial-state_part_in_r²SCAN_eV": 0.27, "final-state_part_in_r²SCAN_eV": -0.1}], "in_r²SCAN": {"bader_charge_without_and_with_the_hole_e": [0.77, -0.16], "correction_for_the_hole's_images_already_included_eV": 0.0}}], "agreement_of_the_functionals": {"shifts_whose_sign_they_agree_on": 5, "shifts_whose_sign_they_disagree_on": 0, "their_mean_span": "0.07 eV, or 4% of the shifts' mean size"}, "clean_face's_top_atoms'_binding_energies_in_r²SCAN_eV": ["Si bonded to 3 Co and 3 Si, 0.0 Å deep: 98.54", "Co bonded to 7 Si, 0.7 Å deep: 778.24", "Si bonded to 4 Co and 3 Si, 1.4 Å deep: 99.23", "Si bonded to 4 Co, 2.9 Å deep: 99.33"], "structure": {"about": "In Å, with z along the outward normal. The atoms with lines are numbered, and the rest of the species and the slab's nearest atoms follow.", "cell_ang": [[11.259, 0.0, 0.0], [-5.629, 9.75, 0.0], [0.0, 0.0, 21.0]], "atoms": ["Al1 0.00 0.00 0.00", "Cl2 0.27 2.22 0.49", "Cl3 -1.29 -0.73 1.50", "Co4 -0.03 -0.03 -2.36", "Si5 -0.02 2.17 -1.83", "Cl 2.04 -0.90 0.50", "Co -1.89 3.22 -2.51", "Si -1.92 -1.12 -1.80", "Si 1.88 -1.12 -1.83", "Co 1.86 3.24 -2.57", "Si 1.84 1.05 -3.21", "Si -1.90 1.05 -3.25", "Si -0.03 -2.18 -3.25", "Si -0.02 -0.02 -4.72", "Si -0.02 4.34 -3.24"]}, "run_times": ["the ground state of a slab in VASP, in PBEsol and then RPBE and then r²SCAN (85 atoms): 1,525 s on 16 vCPUs (AMD EPYC).", "a core hole of a slab in VASP, in PBEsol and then RPBE and then r²SCAN, 5 runs (85 atoms): 883 to 1,916 s each on 16 vCPUs (AMD EPYC, Intel Xeon)."]}